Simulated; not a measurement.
{"formula": "InGaF4", "space_group": "C2/c", "property": "Seebeck coefficient against doping and temperature", "of": {"carriers": "electrons"}, "method": {"name": "Boltzmann equation at a constant relaxation time, on r²SCAN's bands with spin–orbit coupling", "program": "The DFT code and BoltzTraP2 26.3.1", "known_error": "In our only tests with gaps over 1 eV in r²SCAN, on three oxides and TiCoSb, whose gaps reach 2.2 eV, it fell short of all 14 measured coefficients, typically by a third."}, "notes": ["BoltzTraP2 interpolated the bands from 368 k-points that symmetry leaves distinct, and misses further points near the edges by about 1 meV.", "Each mass is that of one parabolic band with as many electrons and the same conductivity or Seebeck coefficient.", "The values without an axis are for grains of all orientations side by side. In so low a symmetry the axes are the conductivity's principal ones, which are found anew at each doping and temperature.", "While one sign of carrier conducts, the coefficient depends on how the relaxation time changes with energy, and not on its length. The second set of values has scattering in proportion to the density of states, which in doped crystals missed measurements by more, nearly always falling short, and sometimes had the wrong sign.", "Doping only moves the Fermi level in the static crystal's bands, which is crude at 10²¹ per cm³. Phonon drag and polarons are left out, and whether the crystal can be so doped or so heated isn't calculated.", "The remaining notes are on the crystal's structure and ground state.", "The gap of a halide in r²SCAN is typically 25 to 35% too narrow, by our tests."], "values": {"net_doping_per_cm3": [1e+18, 1e+19, 1e+20, 1e+21], "seebeck_coefficient_microvolt_per_K": {"300 K": [-413, -222, -73, -51], "600 K": [-506, -310, -137, -84], "900 K": [-576, -380, -202, -112]}, "seebeck_coefficient_with_scattering_by_density_of_states_microvolt_per_K": {"300 K": [-364, -178, -48, 25], "600 K": [-454, -259, -89, 23], "900 K": [-504, -308, -124, 3]}, "seebeck_coefficient_by_axis_microvolt_per_K": {"best conducting": {"300 K": [-412, -220, -72, -62], "600 K": [-502, -306, -130, -96], "900 K": [-562, -366, -213, -123]}, "second": {"300 K": [-414, -222, -73, -57], "600 K": [-508, -312, -141, -96], "900 K": [-584, -388, -200, -129]}, "third": {"300 K": [-414, -222, -73, -23], "600 K": [-508, -312, -140, -44], "900 K": [-582, -386, -193, -64]}}, "conductivity_over_relaxation_time_1e18_per_ohm_m_s": {"300 K": [0.052, 0.52, 5.0, 37], "600 K": [0.05, 0.5, 4.9, 36], "900 K": [0.048, 0.47, 4.5, 34]}, "conductivity_over_relaxation_time_by_axis_1e18_per_ohm_m_s": {"best conducting": {"300 K": [0.056, 0.56, 5.3, 43], "600 K": [0.054, 0.54, 5.1, 42], "900 K": [0.049, 0.48, 4.7, 40]}, "second": {"300 K": [0.051, 0.51, 5.0, 42], "600 K": [0.05, 0.5, 4.9, 40], "900 K": [0.048, 0.48, 4.6, 39]}, "third": {"300 K": [0.049, 0.49, 4.7, 27], "600 K": [0.048, 0.48, 4.6, 25], "900 K": [0.046, 0.46, 4.4, 23]}}, "fermi_level_above_the_conduction_band_bottom_eV": {"300 K": [-0.06, 0.01, 0.14, 0.44], "600 K": [-0.17, -0.05, 0.12, 0.43], "900 K": [-0.31, -0.13, 0.08, 0.4]}, "conductivity_mass_in_electron_masses": {"300 K": [0.54, 0.54, 0.56, 0.76], "600 K": [0.56, 0.56, 0.58, 0.79], "900 K": [0.59, 0.6, 0.62, 0.82]}, "seebeck_mass_in_electron_masses": {"300 K": [0.53, 0.54, 0.54, 1.7], "600 K": [0.55, 0.55, 0.58, 1.5], "900 K": [0.63, 0.64, 0.7, 1.4]}, "highest_power_factor_over_relaxation_time_1e10_W_per_m_K2_s": {"300 K": 9.5, "600 K": 25, "900 K": 43}, "doping_at_that_power_factor_per_cm3": {"300 K": 1e+21, "600 K": 1e+21, "900 K": 1e+21}, "seebeck_coefficient_at_that_power_factor_microvolt_per_K": {"300 K": -51, "600 K": -84, "900 K": -112}, "with_a_coefficient_of_at_least_100_microvolt_per_K": {"highest_power_factor_over_relaxation_time_1e10_W_per_m_K2_s": {"300 K": 3.0, "600 K": 10}, "doping_at_that_power_factor_per_cm3": {"300 K": 3e+19, "600 K": 2e+20}, "seebeck_coefficient_at_that_power_factor_microvolt_per_K": {"300 K": -134, "600 K": -100}}, "gap_of_these_bands_eV": 2.31}, "structure": {"cell": {"a": 13.333, "b": 5.036, "c": 5.349, "beta": 108.03}, "sites": [["In", "4e", 0, 0.2327, 0.25], ["Ga", "4c", 0.25, 0.25, 0], ["F", "8f", 0.1131, 0.3744, 0.9171], ["F", "8f", 0.2107, 0.0458, 0.6795]], "relaxed_in": "r²SCAN", "starting_structure": "a calculated one from the Open Quantum Materials Database"}, "ground_state": {"method": "r²SCAN", "program": "dft", "energy_above_hull_meV_per_atom": 0, "magnetic_order": "none"}, "notes_on_the_results": {"notes": ["The bands have a gap of 2.31 eV, against a gap of 2.32 eV without spin–orbit coupling.", "Within 0.3 eV of their bottom, the conduction bands have minima at the zone-boundary point k = (1, 0, 0) (one valley). Here k is in the reciprocal axes of the conventional cell. Valleys with a barrier of under 15 meV between them count as one.", "The highest power factor is sought among the dopings of 10¹⁷ to 10²¹ per cm³ that give the coefficient the carriers' own sign, and leave the Fermi level within 0.5 eV of the gap. At 300, 600 and 900 K it is still rising at one of those limits. At 300 and 600 K its coefficient is under 100 μV/K in size, so the carriers' own conduction of heat would leave a poor thermoelectric."]}, "run_times": {"this_property": ["r²SCAN+SOC single point with band energies, 3 runs (12 atoms, 60 k-points): from 16 s (bands at 70 k-points) to 52 s (bands at 217 k-points) on 16 vCPUs (Intel Xeon), summing to 98 s.", "BoltzTraP2, band interpolation and Boltzmann transport (12 atoms, 3 bands, 368 irreducible k-points): 5 s on 4 vCPUs (AMD EPYC).", "BoltzTraP2, band interpolation and search for valleys (12 atoms, 3 bands, 368 irreducible k-points): 3 s on 4 vCPUs (AMD EPYC).", "Together these used 27 vCPU-minutes."]}}